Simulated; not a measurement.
{"material": "amorphous SiO₂", "defect": "H in place of O", "method": "These results are calculated by density functional theory, in the hybrid HSE06 unless a key names another functional. The film is modelled by 6 periodic cells, with no surface, which were chosen from 12 for a low energy, a wide gap and few dangling bonds. First the learned potential PET-MAD-S 1.6 quenched them from the melt at about 80 K/ps, with springs to keep hot anions from pairing. r²SCAN then aged each by keeping whichever of over 100 local disturbances lowered it, and r²SCAN+rVV10 relaxed it to zero stress. Plain r²SCAN then relaxed its atoms once more. Each site is a random O atom of a cell. The film only relaxes about the defect, and isn't melted or annealed with it, so an impurity that was there during growth may be bonded otherwise. Our plane-wave PAW DFT code relaxed each charge at fixed volume and spin, first in r²SCAN (500 eV) from distorted starts and from the neighbouring charges' structures, and then in HSE06 (450 eV) from the best of those, at the k-point (¼, ¼, ¼), with Γ too for the band edges. Spin–orbit coupling and zero-point motion are left out. Charged cells have Kumagai and Oba's correction, and vertical levels that of Gake et al., both in our own code, with the film's dielectric constants from perturbation theory in r²SCAN, at Γ in one to three of its cells.", "known_error": "In our tests, mostly on vacancies, H and main-group guests in oxides and nitrides, a site's thermodynamic level in HSE06 moved by 0.05 eV in VASP at the same structures (root mean square), by 0.2 in a cell four times as large, and by 0.2 with 60% more starts, which moved a mean of six sites by 0.1. Most hardly moved, and a few by 1 eV or more. Those starts moved HSE06's vertical levels by 0.4 eV, and formation energies in both HSE06 and r²SCAN by 0.2, apart from two sites in Si₃N₄. Where we compared them, HSE06's gaps of such cells lay from about 1.5 eV under measured ones (SiO₂ and AlN) to about 1 over (Nb₂O₅), so whether a level near an edge is in a real film's gap isn't settled.", "check_against_measurements": "In HSE06, eleven vertical levels in amorphous oxides were 0.9 eV from measured absorption, photoemission and detrapping energies (root mean square), which misses our bar of 0.6, though an absorption also has the attraction that these leave out. The error in a change was 1.2 eV, against 2.1 for predicting none. HSE06's thermodynamic levels in two silicate glasses failed against redox potentials in melts: under 80% of pairs were in order, and changes were worse than predicting none. A melt compensates each charge and these cells don't, and the errors follow the defect's charge, by about 1 eV for each unit.", "warnings": ["Some of these results are doubtful; see the notes after them."], "definitions": "A level is the Fermi level at which two relaxed charges are equal in energy, whatever barrier lies between them. A vertical level keeps the atoms of its first charge, and has no attraction between electron and hole. Each method's edges are its own highest filled and lowest empty levels of the same cell with nothing added. They can be tail states, and they and the film's own traps can lie on the miscoordinated atoms that a fast quench leaves. U is the level at which a charge gains an electron less that at which it loses one. It is given only at sites where every carrier is on or beside the defect, so its mean needn't be the difference of the mean levels. A carrier counts as spread if under about half of it lies in a sphere of 15 atoms' volume. So small a cell can't hold a shallow, hydrogen-like state. A state with no unpaired electron is spin-restricted. Each method has its own state of each charge, which is the lowest that it found, except that one with a spread carrier has to be 0.7 eV lower to count, and one with a carrier trapped elsewhere 0.5 eV. Charges that weren't tried can be lower, as the film itself can trap further carriers. A bond is any contact within 0.45 Å of the covalent radii's sum that no third atom bridges at over 80°. Formation energies have the Fermi level at the method's own valence edge, and exchange atoms with H₂ molecules and O₂ molecules. They leave out what the glass itself gained, where undoing the defect shows a gain. An atom's spin or share is that in its Voronoi cell.", "charges_tried": ["+1", "0", "−1"], "site": "1 of 6", "place_angstrom": [6.47, 3.86, 8.61], "bonds_of_the_O_that_was_there_in_r2scan": "Si at 1.60, Si at 1.62 Å", "the_host_cells_atoms_by_number_of_bonds_in_r2scan": {"O": {"2": 72}, "Si": {"4": 36}}, "structure_before_relaxing_made_from_the_r2scan_host": {"lattice_angstrom": [[11.376, -0.183, 0.083], [-0.183, 11.779, 0.377], [0.083, 0.377, 11.96]], "positions_angstrom": {"O1": [1.97, 9.82, 11.91], "O2": [2.3, 9.64, 4.19], "O3": [10.48, 2.21, 10.49], "O4": [1.3, 4.61, 3.98], "O5": [5.87, 3.27, 6.01], "O6": [4.55, 8.43, 3.78], "O7": [4.61, 11.02, 4.01], "O8": [11.03, 9.3, 10.87], "O9": [1.16, 7.24, 3.78], "O10": [1.61, 10.75, 9.49], "O11": [3.93, 6.27, 11.7], "O12": [4.97, 10.13, 6.44], "O13": [10.45, 5.49, 7.13], "O14": [9.49, 6.19, 12.12], "O15": [6.29, 6.56, 4.25], "O16": [8.74, 8.62, 4.32], "O17": [3.85, 6.69, 9.14], "O18": [0.23, 9.35, 2.57], "O19": [5.28, 1.68, 1.22], "O20": [6.49, 10.69, 10.13], "O21": [9.2, 9.83, 6.56], "O22": [8.81, 4.47, 2.39], "O23": [4.32, 10.02, 8.95], "O24": [0.41, 2.1, 4.07], "O25": [6.4, 5.69, 6.76], "O26": [2.71, 11.08, 7.15], "O27": [5.01, 6.68, 1.91], "O28": [10.86, 10.85, 0.69], "O29": [0.01, 9.15, 5.22], "O30": [6.12, 5.9, 10.27], "O31": [1.33, 6.48, 8.06], "O32": [1.57, 1.25, 7.79], "O33": [4.58, 4.18, 1.63], "O34": [8.68, 10.7, 11.4], "O35": [2.53, 0.57, 12.23], "O36": [7.26, 2.81, 3.79], "O37": [0.4, 1.68, 1.44], "O38": [8.39, 0.94, 9.36], "O39": [8.34, 3.88, 6.79], "O40": [9.13, 7.06, 2.36], "O41": [0.98, 3.34, 6.29], "O42": [11.14, 4.56, 11.08], "O43": [3.51, 9.99, 1.9], "O44": [5.22, 8.38, 10.73], "O45": [10.27, 3.97, 5.01], "O46": [10.62, 11.44, 3.35], "O47": [2.98, 8.46, 7.41], "O48": [6.85, 8.41, 2.46], "O49": [8.49, 4.7, 10.19], "O50": [8.59, 6.02, 5.35], "O51": [1.84, 8.19, 9.87], "O52": [10.85, 8.11, 7.69], "O53": [10.34, 6.46, 9.56], "O54": [6.0, 0.86, 5.24], "O55": [10.48, 1.89, 7.87], "O56": [2.49, 5.82, 1.98], "O57": [6.36, 3.37, 11.1], "O58": [7.77, 2.43, 1.17], "O59": [2.82, 2.29, 1.79], "O60": [9.56, 1.97, 2.91], "O61": [0.11, 10.85, 7.28], "O62": [9.08, 9.69, 2.03], "O63": [10.58, 11.65, 9.97], "O64": [0.95, 3.55, 8.92], "O65": [7.04, 0.82, 11.59], "O66": [11.23, 5.51, 2.11], "O67": [4.67, 2.54, 3.69], "O68": [4.29, 10.86, 11.42], "O69": [7.08, 10.49, 5.05], "O70": [1.66, 2.88, 11.32], "O71": [7.17, 8.11, 6.27], "Si72": [8.43, 8.43, 2.76], "Si73": [10.99, 1.27, 2.9], "Si74": [2.52, 7.44, 8.6], "Si75": [9.83, 5.47, 10.72], "Si76": [10.29, 10.69, 11.25], "Si77": [1.83, 1.63, 0.7], "Si78": [5.08, 9.95, 10.34], "Si79": [6.75, 4.14, 7.05], "Si80": [5.96, 2.37, 4.67], "Si81": [9.43, 4.84, 6.08], "Si82": [3.73, 9.78, 3.46], "Si83": [5.6, 11.08, 5.29], "Si84": [8.33, 2.94, 2.59], "Si85": [7.11, 6.62, 5.65], "Si86": [11.09, 6.58, 8.14], "Si87": [2.96, 10.51, 0.49], "Si88": [1.41, 11.43, 8.04], "Si89": [4.35, 2.66, 2.11], "Si90": [10.75, 9.39, 6.72], "Si91": [0.4, 3.38, 10.44], "Si92": [3.75, 9.9, 7.46], "Si93": [4.8, 6.82, 10.46], "Si94": [0.4, 3.55, 4.8], "Si95": [1.25, 9.54, 10.5], "Si96": [0.92, 8.83, 3.95], "Si97": [9.98, 1.26, 9.28], "Si98": [6.57, 1.88, 0.26], "Si99": [9.66, 5.68, 1.75], "Si100": [1.19, 5.85, 2.94], "Si101": [0.66, 2.57, 7.66], "Si102": [8.03, 9.31, 5.59], "Si103": [5.67, 7.51, 3.1], "Si104": [7.53, 11.69, 10.82], "Si105": [10.56, 10.31, 2.19], "Si106": [3.94, 5.63, 1.33], "Si107": [6.88, 4.48, 10.05], "H108": [6.47, 3.86, 8.61]}}, "gap_in_hse06_ev": 7.56, "gap_in_r2scan_ev": 6.42, "levels": [{"charges": "+1/0", "above_valence_edge_in_hse06_ev": 4.36, "below_conduction_edge_in_hse06_ev": 3.21, "above_valence_edge_in_r2scan_ev": 3.41, "notes_on_hse06": ["Here the spin changes on the atoms beside the H, and hardly on the H itself."]}, {"charges": "0/−1", "above_valence_edge_in_hse06_ev": 5.64, "below_conduction_edge_in_hse06_ev": 1.92, "above_valence_edge_in_r2scan_ev": 4.82, "notes_on_hse06": ["Here the spin changes on the atoms beside the H, and hardly on the H itself."]}], "vertical_levels": [{"from_charge": "+1", "to_charge": "0", "above_valence_edge_in_hse06_ev": 6.15, "below_conduction_edge_in_hse06_ev": 1.42}, {"from_charge": "0", "to_charge": "+1", "above_valence_edge_in_hse06_ev": 1.84, "below_conduction_edge_in_hse06_ev": 5.72}, {"from_charge": "0", "to_charge": "−1", "above_valence_edge_in_hse06_ev": 7.38, "below_conduction_edge_in_hse06_ev": 0.18}, {"from_charge": "−1", "to_charge": "0", "above_valence_edge_in_hse06_ev": 4.0, "below_conduction_edge_in_hse06_ev": 3.56}], "u_by_charge_in_hse06_ev": {"0": 1.28}, "states_in_hse06": [{"charge": "+1", "unpaired_electrons": 0, "lowest_of_the_charges_tried_at_fermi_levels": "below 4.36 eV", "formation_energy_in_hse06_ev": 2.18, "formation_energy_in_r2scan_ev": 3.17, "correction_included_in_hse06_ev": 0.39, "bonds_of_the_added_H": "Si at 1.60, Si at 1.78 Å", "unpaired_electrons_tried_in_either_method": [0], "starts": {"HSE06": 1, "r²SCAN": 10}, "largest_force_ev_per_angstrom": 0.029, "relaxed_positions_of_atoms_that_moved_over_0.15_angstrom": {"O15": [6.16, 6.59, 4.4], "O39": [8.36, 3.9, 6.98], "O50": [8.46, 5.93, 5.4], "O57": [6.38, 3.27, 10.92], "O58": [7.68, 2.59, 1.12], "O60": [9.53, 1.95, 2.75], "Si107": [6.95, 4.54, 10.18]}}, {"charge": "0", "unpaired_electrons": 1, "carriers": "on or beside the defect", "lowest_of_the_charges_tried_at_fermi_levels": "above 4.36 eV and below 5.64 eV", "formation_energy_in_hse06_ev": 6.53, "formation_energy_in_r2scan_ev": 6.59, "bonds_of_the_added_H": "Si at 1.46 Å", "atoms_with_most_spin": [{"atom": "Si79", "spin": 0.61, "from_the_added_atom_angstrom": 2.0, "bonds": "O at 1.63, O at 1.65, O at 1.66 Å"}, {"atom": "H108", "spin": 0.13}], "other_minima": [{"uncorrected_energy_over_this_in_hse06_ev": -0.25, "unpaired_electrons": 1, "carriers": "some trapped elsewhere in the film"}], "unpaired_electrons_tried_in_either_method": [1], "starts": {"HSE06": 2, "r²SCAN": 18}, "largest_force_ev_per_angstrom": 0.035, "relaxed_positions_of_atoms_that_moved_over_0.15_angstrom": {"O3": [10.3, 2.36, 10.38], "O4": [1.33, 4.67, 4.12], "O5": [5.79, 3.45, 5.56], "O9": [1.27, 7.33, 3.96], "O11": [3.81, 6.39, 11.78], "O13": [10.37, 5.37, 7.26], "O14": [9.91, 6.49, 12.23], "O19": [5.28, 1.75, 0.95], "O22": [8.93, 4.42, 2.19], "O29": [0.06, 9.31, 5.28], "O30": [6.08, 6.0, 10.49], "O36": [7.22, 2.8, 3.5], "O38": [8.41, 0.83, 9.24], "O39": [8.21, 3.79, 6.73], "O40": [9.0, 6.99, 2.5], "O49": [8.58, 4.97, 10.64], "O53": [10.49, 6.48, 9.61], "O56": [2.54, 5.88, 2.15], "O57": [6.46, 3.38, 10.87], "O58": [7.82, 2.43, 0.96], "O59": [2.81, 2.35, 1.55], "O61": [0.06, 10.79, 7.48], "O63": [10.65, 11.76, 10.1], "O66": [11.28, 5.64, 2.37], "O67": [4.63, 2.39, 3.44], "O70": [1.54, 2.68, 11.18], "Si75": [10.04, 5.63, 10.89], "Si79": [6.58, 4.02, 6.87], "Si80": [5.94, 2.37, 4.39], "Si84": [8.37, 2.93, 2.38], "Si89": [4.33, 2.67, 1.88], "Si98": [6.61, 1.9, 0.06], "Si99": [9.77, 5.76, 1.84], "Si100": [1.26, 5.94, 3.12], "Si107": [7.05, 4.73, 10.21], "H108": [7.05, 4.47, 8.77]}}, {"charge": "−1", "unpaired_electrons": 0, "carriers": "on or beside the defect", "lowest_of_the_charges_tried_at_fermi_levels": "above 5.64 eV", "formation_energy_in_hse06_ev": 12.18, "formation_energy_in_r2scan_ev": 11.41, "correction_included_in_hse06_ev": 0.48, "bonds_of_the_added_H": "Si at 1.44 Å", "unpaired_electrons_tried_in_either_method": [0, 2], "starts": {"HSE06": 1, "r²SCAN": 20}, "largest_force_ev_per_angstrom": 0.01, "relaxed_positions_of_atoms_that_moved_over_0.15_angstrom": {"O1": [2.12, 9.73, 11.82], "O2": [2.27, 9.79, 4.18], "O3": [10.09, 2.4, 10.26], "O5": [6.19, 3.57, 5.12], "O9": [1.22, 7.35, 3.9], "O11": [3.7, 6.42, 11.73], "O12": [4.97, 10.37, 6.46], "O13": [10.32, 5.45, 7.2], "O14": [10.09, 6.62, 12.2], "O17": [3.74, 6.56, 9.14], "O18": [0.15, 9.44, 2.67], "O19": [5.46, 2.03, 0.54], "O20": [6.58, 10.45, 9.96], "O22": [8.84, 4.47, 1.94], "O24": [0.25, 2.12, 4.2], "O25": [6.19, 5.56, 6.68], "O26": [2.56, 10.92, 7.07], "O27": [4.87, 6.89, 1.89], "O29": [0.0, 9.29, 5.28], "O30": [5.94, 5.79, 10.5], "O31": [1.34, 6.51, 7.86], "O33": [4.67, 4.39, 1.54], "O35": [2.76, 0.5, 12.04], "O36": [7.61, 2.42, 3.23], "O37": [1.04, 1.13, 1.91], "O38": [8.44, 0.65, 9.01], "O39": [8.18, 3.81, 6.82], "O40": [8.87, 7.0, 2.38], "O44": [5.17, 8.29, 10.57], "O46": [10.3, 11.53, 3.38], "O47": [3.17, 8.4, 7.34], "O48": [6.74, 8.53, 2.55], "O49": [8.55, 5.2, 10.75], "O51": [1.81, 8.25, 9.68], "O53": [10.58, 6.47, 9.59], "O54": [6.15, 0.96, 4.99], "O55": [10.53, 1.79, 7.75], "O57": [6.83, 3.3, 10.41], "O58": [8.05, 2.33, 0.65], "O59": [3.03, 2.48, 1.2], "O60": [10.08, 2.23, 2.23], "O61": [-0.03, 10.84, 7.42], "O63": [10.7, 11.85, 10.12], "O64": [0.9, 3.41, 9.01], "O65": [7.06, 0.77, 11.21], "O66": [11.16, 5.63, 2.44], "O67": [4.97, 2.33, 3.1], "O68": [4.49, 10.72, 11.45], "O70": [1.14, 2.49, 11.44], "Si75": [10.07, 5.69, 10.89], "Si77": [1.95, 1.45, 0.63], "Si79": [6.4, 3.82, 6.82], "Si80": [6.24, 2.35, 4.13], "Si81": [9.25, 4.78, 6.15], "Si84": [8.61, 2.87, 2.06], "Si85": [6.95, 6.5, 5.65], "Si87": [3.11, 10.42, 0.43], "Si89": [4.54, 2.79, 1.62], "Si91": [0.16, 3.29, 10.45], "Si93": [4.66, 6.75, 10.47], "Si97": [9.92, 1.24, 9.14], "Si98": [6.82, 1.93, -0.29], "Si100": [1.19, 5.93, 3.12], "Si104": [7.59, 11.53, 10.57], "Si105": [10.44, 10.35, 2.26], "Si106": [3.86, 5.77, 1.34], "Si107": [7.16, 4.84, 10.0], "H108": [7.38, 5.08, 8.61]}}], "notes_on_the_results": {"warnings": ["HSE06 often shares a hole between two O in silica, as at five of our six sites of Al there, where spin resonance finds it on one."]}}